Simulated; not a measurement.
{"formula": "La14AlSn", "space_group": "P4/mmm", "property": "magnetic ground state among collinear orders", "method": {"name": "r²SCAN", "program": "dft", "known_error": "On metals with no moment on V to Ni or in an f shell in our tests, it told rightly whether a magnet has a net moment or is an antiferromagnet in 4 of 7, gave moments to 7 of 18 that have no magnetic order, and made weak magnets' moments several times too large. Its competing phases and elements may have used any of our builds. Put on one zero, their energies agreed within 0.13 meV per atom in nine of ten, but about one magnetic run in fifty ended in another state."}, "notes": ["The moments are spins alone, and a site's is that within a sphere whose radius is about 0.4 of its atom's shortest bond.", "A label such as La3 counts that element's sites, in the structure's order.", "The values with spin–orbit coupling rest on a further run, with no atom moved and the spins started along c. All the others leave it out."], "caution": "Some of these results are doubtful; see the notes after them.", "values": {"magnetic_order": "antiferromagnetic", "kind_of_order_is_decided_in_this_method": true, "net_moment_μB_per_formula_unit": 0.0, "site_moments_μB": {"La3": [0.41, -0.41], "La5": [0.16, -0.16], "Sn": [0.04, -0.04]}, "with_spin_orbit": {"sizes_of_spin_moments_μB": {"La": {"from": 0.0, "to": 0.4}}}, "without_it_on_the_same_k_points": {"sizes_of_spin_moments_μB": {"La": {"from": 0.0, "to": 0.4}}}, "list_of_orders": [{"order": "another order (0.3 μB on only 1/5 of the La)", "energy_meV_per_magnetic_atom": -25}, {"order": "spins opposed in all of the La3–La3 pairs at 5.07 Å (0.2 μB on only 1/5 of the La)", "energy_meV_per_magnetic_atom": -8.5}, {"order": "no moments", "energy_meV_per_magnetic_atom": 0}]}, "structure": {"cell": {"a": 7.279, "c": 10.428}, "sites": [["La", "1a", 0, 0, 0], ["La", "1c", 0.5, 0.5, 0], ["La", "2e", 0, 0.5, 0.5], ["La", "2f", 0, 0.5, 0], ["La", "8r", 0.2474, 0.2474, 0.2616], ["Al", "1b", 0, 0, 0.5], ["Sn", "1d", 0.5, 0.5, 0.5]], "relaxed_in": "r²SCAN", "starting_structure": "a calculated one from the Alexandria database"}, "ground_state": {"method": "r²SCAN", "program": "dft", "energy_above_hull_meV_per_atom": 28}, "notes_on_the_results": {"notes": ["By their coarse meshes of k-points, the list's energies can be several meV off.", "Spins are parallel out to 10.29 Å, and opposed in all of the La3–La3 pairs at 10.43 Å and in none at 11.51 Å. That leaves out the La atoms with smaller moments. The spins form alternating (001) layers, 10.4 Å apart. Only some starts reach its moments, and DFT often gives such a metal moments that the real one lacks, so this one's may not be real.", "This is the lowest state found from ten collinear starts. The list's distances and energies, per magnetic atom, are from rougher runs with fewer k-points, on the structure relaxed from parallel spins. The order that ends lowest has all of La3–La5 at 3.57 Å and none of La3–La3 at 5.07 Å opposed. With the two compared states relaxed and with the full k-points, this state lies 57 meV per magnetic atom below the state without moments. The atoms that count as magnetic here are 1/7 of the La.", "This order ends lower than any in the list, after a relaxation that strains the crystal by up to 2.1%."]}}